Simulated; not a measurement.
{"formula": "Y2TiVO6", "space_group": "P2_1/c", "property": "refractive index and optical absorption", "method": {"name": "r²SCAN+U by independent particles, moved to HSE06's gap, without excitons, local fields, phonons or spin–orbit coupling", "program": "dft", "known_error": "We have no test on magnets, and in our tests on 54 other crystals with direct gaps over 1.2 eV, it missed the refractive index measured below the gap by 3% on average."}, "notes": ["In a magnet one shift for all transitions is crude, and those within an ion's own shell, which colour many such crystals, are missing.", "HSE06 can hold up moments and open a false gap in a compound that is really a metal, as many with one d electron or a mixed valence are.", "The onsets share the error of HSE06's gap. In our tests on seven magnetic oxides of Ti or V, HSE06's gap was 0.9 to 2.2 eV wider than the measured one.", "Coordinates of k are in the reciprocal axes of the conventional cell.", "The remaining notes are on the crystal's structure and ground state.", "In our tests on oxides, the gap in r²SCAN with a U missed measured ones by 0.5 eV on average, and was about as often too wide as too narrow.", "r²SCAN+U can choose the wrong magnetic order, or give one to a crystal that really has none."], "caution": "The crystal's structure or ground state is in some doubt; see the notes after the results.", "values": {"refractive_index_at_long_wavelengths": 2.4, "electronic_permittivity": 5.75, "refractive_index_at_589_nm": 3.37, "refractive_index_at_589_nm_by_polarisation": {"at 22° from a": 3.24, "at 56° from c": 3.23, "along b": 3.65}, "birefringence_at_long_wavelengths": 0.159, "birefringence_at_589_nm": 0.427, "abbe_number": null, "onset_of_direct_absorption_at_1_per_μm_eV": 1.77, "onset_above_band_gap_eV": 0.05, "onset_of_direct_absorption_at_10_per_μm_eV": 2.01, "direct_absorption_at_589_nm_per_μm": 19, "efficiency_of_an_ideal_solar_cell_0.5_μm_thick_by_direct_absorption_percent": 22.3}, "structure": {"cell": {"a": 5.305, "b": 5.648, "c": 9.263, "beta": 124.21}, "sites": [["Y", "4e", 0.2714, 0.0692, 0.7518], ["Ti", "2a", 0, 0, 0], ["V", "2d", 0.5, 0, 0.5], ["O", "4e", 0.1234, 0.0469, 0.242], ["O", "4e", 0.2444, 0.7062, 0.0635], ["O", "4e", 0.3565, 0.1858, 0.0556]], "relaxed_in": "r²SCAN+U (U = 1.4 eV on Ti and 1 eV on V)", "starting_structure": "a calculated one from the Alexandria database"}, "ground_state": {"method": "r²SCAN+U", "program": "dft", "energy_above_hull_meV_per_atom": 0, "magnetic_order": "antiferromagnetic"}, "notes_on_the_results": {"notes": ["Every transition is moved up by 0.79 eV, which makes the least direct gap 1.73 eV, as in HSE06. That is also its band gap, to within 0.02 eV.", "The transition across r²SCAN+U's least direct gap, at the zone-boundary point k = (0.5, 0, 0), is weak: its Kane energy 2|p|²/m is 0.11 eV, as a mean over polarisations. No transition at that point up to 3.0 eV higher has a mean Kane energy of 1 eV.", "Some polarisation reaches 1 per μm at 1.74 eV, and at 2.03 eV all of them do, a spread of 0.28 eV. The first polarisation lies at 7° from a and the last perpendicular to the ab plane, 82° apart.", "Up to 9 eV, the mean ε₂, smoothed by 0.1 eV, has peaks of 9.2 at 2.3 eV, 1.3 at 4.3 eV and 4.7 at 5.9 eV.", "Light of 589 nm lies above the direct gap, so the index there is the real part of a complex one, which we haven't tested and which can change fast with the wavelength. The mean index doesn't rise from 656 nm to 486, where it is 3.10 and 0.96, so it has no Abbe number.", "Sunlight (AM1.5G) offers 21.9 mA/cm² above the band gap of 1.72 eV, of which a film 500 nm thick on a mirror, with no reflection at its front, absorbs 17.1. With only the radiative loss of a perfect absorber with that gap, a film's efficiency would be 22.3%.", "The remaining notes are on the crystal's structure and ground state.", "The lowest calculated mixture of competing phases rests on the fitted energy of V, with which that metal's compounds are usually off by 0.1 eV for each of its atoms, and seldom by over 0.3. Alloys and other metal-rich compounds of V are left out in r²SCAN+U, and one of them might lower the mixture."]}, "run_times": {"this_property": ["HSE06 single point with band energies (20 atoms, 36 k-points, bands at 7 k-points, spin-polarised): 66 s on 16 vCPUs (AMD EPYC).", "r²SCAN+U single point with independent-particle optics (20 atoms, 168 k-points, 84-point k-mesh for the optics, 177 bands, k·p interpolation between the k-points, spin-polarised): 79 s on 16 vCPUs (AMD EPYC).", "r²SCAN+U single point with independent-particle optics (20 atoms, 168 k-points, 1 k-point for the optics, 66 empty bands, spin-polarised): 64 s on 16 vCPUs (AMD EPYC).", "Together these used 56 vCPU-minutes."]}}